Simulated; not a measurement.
{"formula": "BiFeSe", "space_group": "Pbca", "property": "lattice thermal conductivity", "of": {"temperature_K": 300}, "method": {"name": "the phonons' Boltzmann equation with three-phonon, four-phonon and isotope scattering but none by electrons or spins, and wave-like tunnelling between branches, on forces from r²SCAN", "program": "The DFT code, phono3py 4.13 and FourPhonon 1.3, with our own scripts for the force constants", "known_error": "In our test on six metals, against the lattice's part in published calculations that have the electrons' scattering, three came within 15% and three were about 2 to 4 times too high, and four carbides and nitrides that we checked for their high values were 4 to 9 times too high."}, "notes": ["The crystal is taken as perfectly ordered, and any mixing of its elements on one kind of site, as in a solid solution, would usually lower the conductivity, and greatly if their masses differ widely.", "The conductivity is a mean over directions, for the perfect lattice as it is at 0 K, whether or not that survives to this temperature.", "The force constants were fitted to the forces in 58 randomly displaced supercells, without the long-range forces of Born charges, which need a gap.", "The forces are those of the antiferromagnetic state that was calculated, at 0 K. Heat that the spins carry is left out, and so is their scattering of phonons. That scattering would lower the lattice's part, above all where the spins are disordered.", "In r²SCAN the crystal has no gap, or one of under 0.1 eV. Heat that electrons carry, which is most of a good metal's, is left out, and so is their scattering of phonons. In our test, InAs, InSb and black phosphorus, whose calculated gaps are under 0.1 eV, came within 13% of their measured conductivities. Cu, TiC and θ-TaN came within 15% of the lattice's part in published calculations that have that scattering, but W was 4 times as high. Al was about 2 to 3.5 times as high as published even without it. TiN, HfN, TaC and NbC, which were checked for their high values, were 4 to 9 times as high as published lattice parts.", "The strongest bonds set the cubic forces' share, which says little of a loosely held atom.", "The carriers' medians are weighted by the heat that each mode carries, and that of the free path needn't be the product of the other two. These medians follow whichever modes still carry the heat, so more scattering can raise them.", "Branches are counted from the lowest at each wavevector.", "The phonons' mesh has 245 wavevectors, and a listed mode's share of the heat is that of all its equivalent wavevectors together. The modes nearest Γ also stand for the longer waves that the mesh misses, so their shares, and those of the lowest frequencies, depend on the mesh.", "Tunnelling between branches is in the conductivity, and is left out of the shares of the heat and of the medians.", "The heat capacity and the diffusivity too are the vibrations' alone.", "The supercells' electrons are smeared by 0.2 eV, which weakens any anomaly that comes from the Fermi surface.", "Wavevectors q are in the reciprocal axes of the conventional cell.", "The vibrations are calculated without spin–orbit coupling, which can shift them with such heavy atoms.", "The remaining notes are on the crystal's structure and ground state.", "r²SCAN can give a metal moments that are too large, or that the real one lacks, and can choose the wrong order."], "caution": "Some of these results are doubtful; see the notes after them.", "values": {"conductivity_W_per_m_K": 2.2, "conductivity_by_axis_W_per_m_K": {"a": 2.3, "b": 2.3, "c": 2.1}, "isotopically_pure_conductivity_W_per_m_K": 2.3, "conductivity_in_100_nm_grains_W_per_m_K": 1.5, "conductivity_by_axis_within_one_100_nm_grain_W_per_m_K": {"a": 1.7, "b": 1.6, "c": 1.4}, "frequency_below_which_heat_is_carried_in_100_nm_grains_cm-1": {"50%": 38, "90%": 66}, "percent_of_heat_by_the_lowest_three_branches_in_100_nm_grains": 58, "lattice_thermal_diffusivity_mm2_per_s": 1.3, "isochoric_heat_capacity_MJ_per_m3_K": 1.78, "heat_carriers": {"median_free_path_nm": 40, "median_speed_km_per_s": 1.6, "median_lifetime_ps": 24, "percent_of_heat_capacity_that_carries_half_the_heat": 1.2}, "frequency_below_which_heat_is_carried_cm-1": {"50%": 33, "90%": 59}, "percent_of_heat_by_frequency_cm-1": {"0 to 20": 17, "20 to 30": 20, "30 to 40": 32, "40 to 50": 13, "50 to 60": 9, "60 to 70": 4, "70 to 80": 1, "over 80": 4}, "percent_of_heat_by_branch": {"1": 23, "2": 20, "3": 23, "4": 7, "5": 7, "6": 2, "7 to 72": 17}, "modes_that_carry_the_most_heat": [{"branch": 3, "at": "q = (0, 1/7, 1/5)", "equivalent_wavevectors": 4, "frequency_cm-1": 30, "speed_km_per_s": 3.2, "lifetime_ps": 46, "percent_of_heat": 4.4}, {"branch": 3, "at": "q = (0, 0, 1/5)", "equivalent_wavevectors": 2, "frequency_cm-1": 17, "speed_km_per_s": 3.1, "lifetime_ps": 91, "percent_of_heat": 3.3}, {"branch": 3, "at": "q = (1/7, 1/7, 0)", "equivalent_wavevectors": 4, "frequency_cm-1": 35, "speed_km_per_s": 3.1, "lifetime_ps": 27, "percent_of_heat": 2.5}, {"branch": 3, "at": "q = (1/7, 0, 1/5)", "equivalent_wavevectors": 4, "frequency_cm-1": 29, "speed_km_per_s": 3.0, "lifetime_ps": 29, "percent_of_heat": 2.5}, {"branch": 3, "at": "q = (0, 1/7, 0)", "equivalent_wavevectors": 2, "frequency_cm-1": 26, "speed_km_per_s": 3.3, "lifetime_ps": 31, "percent_of_heat": 2.1}, {"branch": 3, "at": "q = (1/7, 0, 0)", "equivalent_wavevectors": 2, "frequency_cm-1": 25, "speed_km_per_s": 3.4, "lifetime_ps": 28, "percent_of_heat": 1.9}, {"branch": 1, "at": "q = (1/7, 1/7, 1/5)", "equivalent_wavevectors": 8, "frequency_cm-1": 20, "speed_km_per_s": 1.7, "lifetime_ps": 32, "percent_of_heat": 1.5}, {"branch": 1, "at": "q = (0, 1/7, 1/5)", "equivalent_wavevectors": 4, "frequency_cm-1": 16, "speed_km_per_s": 1.8, "lifetime_ps": 51, "percent_of_heat": 1.5}], "heat_capacity_weighted_anharmonic_linewidth_percent_of_frequency": 1.8, "cubic_forces_at_classical_thermal_displacements_percent_of_harmonic": 24, "four_phonon_percent_of_heat_carrying_phonons_scattering": 5, "tunnelling_percent_of_conductivity": 4}, "structure": {"cell": {"a": 6.531, "b": 6.537, "c": 12.654}, "sites": [["Fe", "8c", -0.0195, 0.1865, 0.1498], ["Bi", "8c", 0.1406, 0.6833, 0.5654], ["Se", "8c", 0.1248, 0.0547, 0.3188]], "relaxed_in": "r²SCAN", "starting_structure": "a guess, made by putting other elements into a known structure and scaling its cell"}, "ground_state": {"method": "r²SCAN", "program": "dft", "energy_above_hull_meV_per_atom": 240, "magnetic_order": "antiferromagnetic"}, "notes_on_the_results": {"notes": ["Its phonons live so long that scattering by electrons, which is left out, may well dominate. So the conductivity may be several times too high, and fall too fast with temperature.", "The conductivity would be 5% higher without four-phonon scattering, and 1% lower in the relaxation-time approximation.", "Our own correction for the longest sound waves, which phono3py's mesh samples poorly, gives 12% of the conductivity.", "The grains' walls are taken to scatter every phonon. The conductivity in grains includes 0.10 W/(m K) of tunnelling, which was calculated again with the walls' scattering added to the modes' widths. The values by axis within one grain include tunnelling.", "Tunnelling isn't calculated again for the mean values without four-phonon scattering and with one isotope of each element, but is held at 0.09 W/(m K).", "By the fitted force constants, the lowest optical mode at Γ is 38 cm⁻¹, moving the atoms mostly along b, with 78% of its kinetic energy on Bi, 11% on Se and 11% on Fe; and the lowest mode of the waves that double the cell, at q = (0, 0, 1/2), is 22 cm⁻¹, moving the atoms mostly along b, with 62% of its kinetic energy on Bi, 23% on Se and 16% on Fe. Under 40 cm⁻¹ the fit can be off by tens of cm⁻¹, and can hide a weak instability. A mode can be low because its atoms are heavy, so these shares needn't show which atom is held most loosely.", "A separate calculation of its harmonic spectrum, by frozen waves, found no imaginary mode at its own wavevectors.", "The remaining notes are on the crystal's structure and ground state.", "Another structure of this formula, one built by analogy with a form of FeSbSe, in space group P2_1/c, lies 26 meV per atom below the crystal."]}, "run_times": {"this_property": ["Drawing of randomly displaced supercells: 2 s on 4 vCPUs (AMD EPYC).", "r²SCAN single point, 62 runs (spin-polarised): from 2.9 min (72 atoms, 12 k-points) to 42 min (120 atoms, 12 k-points) on 16 vCPUs, summing to 13 h.", "phono3py and FourPhonon, phonon Boltzmann transport with three-phonon scattering and randomly sampled four-phonon processes, after a fit of force constants to given forces (24 atoms, 245 three-phonon q-points): 4.4 min on 16 vCPUs (Intel Xeon).", "Together these used 205 vCPU-hours."]}}